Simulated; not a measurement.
{"formula": "Hf2TaVGe2", "space_group": "Immm", "property": "Bader charges", "method": {"name": "r²SCAN, with Bader's analysis of the density", "program": "our DFT code", "known_error": "In our tests on over 100 crystals, our DFT code's and VASP's mean charges of an element differed by 0.01 e in the median, and by about 0.3 e at most, in perchlorates, where our DFT code's match a calculation with all the electrons."}, "notes": ["A Bader charge is not an oxidation state: in a salt it's usually smaller, and in an alloy it also counts how the atoms share the space.", "Our own script averages the atoms' charges, and gives any maximum of the density on a bond between two like atoms of a non-metal or metalloid to those atoms.", "Electrons between the atoms, as in an electride, count as an atom's unless the density has a maximum there.", "The values leave out spin–orbit coupling."], "structure": {"cell": {"a": 3.648, "b": 3.889, "c": 14.589}, "sites": [["Hf", "4i", 0, 0, 0.1772], ["Ta", "2b", 0, 0.5, 0.5], ["V", "2d", 0.5, 0, 0.5], ["Ge", "4i", 0, 0, 0.3682]], "relaxed_in": "r²SCAN", "starting_structure": "a calculated one from the Open Quantum Materials Database"}, "values": {"mean_charges_e": {"Hf": 1.36, "Ta": 0.28, "V": 0.53, "Ge": -1.77}, "mean_basin_volumes_Å3": {"Hf": 15.3, "Ta": 17.4, "V": 11.9, "Ge": 21.8}}, "ground_state": {"method": "r²SCAN", "program": "our DFT code", "energy_above_hull_meV_per_atom": 0, "magnetic_order": "none"}, "run_times": {"this_property": ["Our DFT code, r²SCAN single point with Bader charges (6 atoms, 1,125 k-points): 37 s on 4 vCPUs (AMD EPYC)."]}}